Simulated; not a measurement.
{"formula": "AgGaSiSe4", "space_group": "I-4", "property": "Pockels effect", "method": {"name": "r²SCAN perturbation theory for χ⁽²⁾, the Raman tensors and the Born charges, and r²SCAN+rVV10 finite displacements for the vibrations at Γ, in a clamped cell at 0 K and at low optical frequency", "program": "The DFT code, with our own scripts for combining those by Veithen, Gonze and Ghosez's formula", "known_error": "In our tests on ten bulk crystals with gaps over 1.5 eV in r²SCAN, a main entry was typically 16% from the measured one and 0.6 to 1.3 times it, but three or four times off against films of AlN and GaN, and other entries were rougher."}, "notes": ["r is in Voigt's notation, with x, y and z along a, b and c. Symmetry gives the entries that aren't listed, and all change sign in the inverted crystal.", "Each largest value is over all polarisations of the light and directions of the field. The field's sense, which isn't given, is the one that makes r positive, and its parts' signs follow that.", "A field E changes the refractive index n by −n³rE/2.", "The remaining notes are on the crystal's structure and ground state.", "r²SCAN+rVV10 puts Cu's and Ag's filled d levels too high, so such a compound's gap is typically 0.6 to 1.1 eV too narrow, and can close."], "structure": {"cell": {"a": 5.749, "c": 10.253}, "sites": [["Ag", "2a", 0, 0, 0], ["Ga", "2c", 0, 0.5, 0.25], ["Si", "2b", 0, 0, 0.5], ["Se", "8g", 0.2146, 0.2336, 0.6346]], "relaxed_in": "r²SCAN+rVV10", "starting_structure": "a guess, made by putting other elements into a structure that a learned potential had relaxed, and scaling its cell"}, "values": {"largest_r_pm_per_V": 4.41, "largest_n3r_pm_per_V": 80.9, "largest_n3r_over_the_permittivity_along_the_field_pm_per_V": 8.61, "of_the_largest_r": {"light_polarised": "at θ = 51° from z and φ = −36° from x", "field": "at θ = 63° from z and φ = −41° from x", "electrons_part_pm_per_V": 3.31, "ions_part_pm_per_V": 1.1, "clamped_permittivity_along_the_field": 9.42, "vibrations_that_give_most": [{"frequency_cm-1": 50, "part_pm_per_V": 0.57, "kinetic_energy": "45% on Ag, 44% on Se and 10% on Ga"}, {"frequency_cm-1": 150, "part_pm_per_V": 0.31, "kinetic_energy": "62% on Se and 33% on Ag"}, {"frequency_cm-1": 122, "part_pm_per_V": 0.17, "kinetic_energy": "61% on Se and 35% on Ga"}]}, "r_pm_per_V": {"r41": -3.92, "r63": -3.18, "r13": 1.01, "r51": 0.87}, "electrons_parts_pm_per_V": {"r41": -2.74, "r63": -2.73, "r13": 0.95, "r51": 0.96}, "ions_parts_pm_per_V": {"r41": -1.17, "r63": -0.45, "r13": 0.06, "r51": -0.09}, "refractive_indices_for_light_polarised": {"across c": 2.64, "along c": 2.632}}, "ground_state": {"method": "r²SCAN+rVV10", "program": "dft", "energy_above_hull_meV_per_atom": 0, "magnetic_order": "none"}, "notes_on_the_results": {"notes": ["The electrons' response keeps r²SCAN's own gap, which is about 2.2 eV on its k-mesh, though a mesh can miss the band edges. The cell is clamped, as above its acoustic resonances, so the part that a piezoelectric strain adds is left out.", "The product n³r is largest for about the same light and field as r.", "The ratio of n³r to the clamped permittivity along the field is largest for about the same light and field as r."]}, "run_times": {"this_property": ["r²SCAN DFPT Raman tensors and χ⁽²⁾ with their ground state (7 atoms, 4×4×4 k-mesh, 5×5×5 k-mesh for the density and further k-points of its own for the field's response): 2.5 min on 16 vCPUs (AMD EPYC).", "r²SCAN+rVV10 finite-difference Γ-point phonons with their ground state (7 atoms, 5×5×5 k-mesh): 44 s on 16 vCPUs (AMD EPYC).", "r²SCAN DFPT permittivity and Born charges with their ground state (7 atoms, 5×5×5 k-mesh, further k-points of its own for the field's response): 17 s on 16 vCPUs (AMD EPYC).", "Together these used 56 vCPU-minutes."]}}